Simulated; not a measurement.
{"property": "XPS core-level shifts at a defect", "host": "α-quartz SiO₂", "formula": "SiO2", "space_group": "P3_221", "defect": "P on a site of Si next to an interstitial O", "symbol": "P_Si–O_i(+1)", "charge": 1, "series": ["Core-level shifts of P in α-quartz SiO₂", "Core-level shifts of the host's atoms around a guest on a site of Si next to an interstitial O in α-quartz SiO₂"], "method": "Every value is calculated by DFT, and not measured, in the plane-wave PAW program VASP 6.6.1. The cell has 144 sites, on a lattice from r²SCAN in our DFT code, with one mean-value k-point, a cutoff of 410 eV and the PAW files O, P_GW and Si_GW. The start is the lowest state of this charge in an earlier search of many sites, shapes and spins, in r²SCAN and HSE06. Its relaxation is in the meta-GGA r²SCAN, as a closed shell. That state's bonds, charges and core levels are used to choose at most three atoms, within 5.5 Å of the defect. On that structure, r²SCAN, the screened hybrid HSE06 and the GGA PBEsol give each one's binding energy as the difference of two total energies (ΔSCF), without and with a whole core hole. Its electron leaves the cell, the valence electrons relax, and the atoms and the other core electrons are held. The hole has no spin, and there is no spin–orbit coupling. Such an energy holds a constant of the PAW file, so only its shift is given, from a reference in the same supercell. Our own code aligns each cell with the perfect one by its far atoms' core levels, and takes out the potential of a charged defect's images, as Kumagai and Oba's point charges (Phys. Rev. B 89, 195205) in the crystal's calculated static permittivity. Bader charges are from critic2, with the smooth valence density summed in the whole density's basins, so they can differ from all-electron ones. The warm-ups start from neutral atoms' density, which in a charged cell draws a harmless warning from VASP's mixer (BRMIX).", "definitions": "A positive shift is to a higher binding energy. It's that between two peaks of one sample, with one Fermi level, in the limit of few defects. A defect that moves the Fermi level also moves all the peaks together, which isn't counted. A charged defect's own potential is counted, with no screening by free carriers or by a nearby defect of the other sign. The initial-state part is from the Kohn–Sham core level in the ground state, and the screening part is the rest, which is negative where the electrons screen the hole better than at the reference. The final state is the one that an SCF with a closed shell reached, and there are no satellites, widths or intensities. Few atoms lie beside a dilute defect, so a shift doesn't show that its peak could be seen. A small v is a vacancy.", "lab_check": "This method missed its lab check, whose mark was a mean miss of 25%. On 36 shifts of a host's atom with one or two known bonds changed, r²SCAN's mean miss was 0.63 eV, or 56% of the measured shifts' mean size (59% in HSE06 and 52% in PBEsol). Of the 34 that were measured at 0.3 eV or more, it gave 33 the right sign and 1 almost no shift, but it gave the smaller shift of Si–H in silicon the wrong sign. All are lines of O, C, Si, Ge or As, so no metal's line was checked, and none was measured at a lone defect in a bulk crystal. They are of the same bond at a surface, at an interface or in a film, where its strain, screening and charge differ. Our shift was too large in 13 of the 14 where our defect was charged (mostly O–H), and too small in 15 of the 22 where it was neutral. On 6 shifts between two forms of a guest, mostly in heavily doped or implanted samples, r²SCAN's mean miss was 2.55 eV (89%), with every sign right. Most of that miss is from two shifts in SiO₂ between forms of opposite charge, which it made about 2.5 times too large.", "known_error": "In our tests in r²SCAN, a cell about twice as large moved 35 shifts at 16 charged defects by a mean 0.02 eV (1.5% of their mean size) and at most 0.08, and 12 shifts at 6 neutral ones by a mean 0.04 eV (6%) and at most 0.15, at a deep defect in silicon. A cutoff of 600 eV with harder PAW files for the light elements moved 20 shifts by a mean 0.01 eV (0.7%). Like atoms' core levels in the perfect cells differ by up to 0.04 eV, and mostly by under 0.01, so a shift of under 0.1 eV means little. Searching 61 defects again, with three times the random moves, found a lower state at 7 of their 183 stable charges (4%).", "notes": ["In our tests on a few gas molecules, the frozen core of this PAW file for P made P 2p shifts about 8% larger than all-electron ΔSCF's in PySCF.", "In our tests on a few gas molecules, the frozen core of this PAW file for Si made Si 2p shifts about 10% larger than all-electron ΔSCF's in PySCF with bonds to F or Cl, and about 20% with bonds to O."], "lines": [{"line": "P 2p", "atom": "P1", "which": "the defect's own P", "neighbours_in_r²SCAN": "4 O at 1.52 to 1.58 Å", "Bader_charge_in_r²SCAN_e": 3.78, "against": "the line of P_Si(+1) in the same crystal", "shift_eV": {"r²SCAN": -0.17, "HSE06": -0.14, "PBEsol": -0.17}, "agreement_between_methods": "The three methods agree on the sign. They span 0.03 eV, or 19% of their mean size.", "parts_in_r²SCAN_eV": {"initial_state": -0.07, "screening": -0.1}, "alignment_and_images_included_in_r²SCAN_eV": 0.03, "reference_sites_in_r²SCAN": [{"neighbours": "4 O at 1.53 Å", "Bader_charge_e": 3.82}]}, {"line": "O 1s", "atom": "O2", "which": "part of the defect itself, on no site of O's own or sharing one", "neighbours_in_r²SCAN": "1 O at 1.47 Å and 1 P at 1.58 Å", "Bader_charge_in_r²SCAN_e": -0.82, "against": "the line of O in the perfect crystal", "note": "With the hole the lowest empty level lies only 0.08 eV in r²SCAN and 0.04 eV in PBEsol above the highest filled one, at this k-point, and the far atoms feel only part of the charge that they do of a hole in the perfect crystal (75% in PBEsol). So some charge may have fallen towards that hole, or another final state may lie close by, and this shift is less sure.", "shift_eV": {"r²SCAN": 3.22, "HSE06": 3.43, "PBEsol": 3.09}, "agreement_between_methods": "The three methods agree on the sign. They span 0.34 eV, or 10% of their mean size.", "parts_in_r²SCAN_eV": {"initial_state": 3.91, "screening": -0.69}, "alignment_and_images_included_in_r²SCAN_eV": 0.77, "reference_sites_in_r²SCAN": [{"neighbours": "2 Si at 1.61 to 1.62 Å", "Bader_charge_e": -1.62}]}, {"line": "Si 2p", "atom": "Si12", "which": "of the Si at and around the defect, the one with the largest initial-state shift, which is on or near a site of its own, 3.1 Å from the nearest part of the defect", "neighbours_in_r²SCAN": "4 O at 1.60 to 1.69 Å", "Bader_charge_in_r²SCAN_e": 3.23, "against": "the line of Si in the perfect crystal", "shift_eV": {"r²SCAN": 1.39, "HSE06": 1.41, "PBEsol": 1.35}, "agreement_between_methods": "The three methods agree on the sign. They span 0.06 eV, or 4% of their mean size.", "parts_in_r²SCAN_eV": {"initial_state": 1.4, "screening": -0.01}, "alignment_and_images_included_in_r²SCAN_eV": 0.73, "reference_sites_in_r²SCAN": [{"neighbours": "4 O at 1.61 to 1.62 Å", "Bader_charge_e": 3.23}]}], "structure_in_r²SCAN": {"shape": "One P lies 0.35 Å from a 4-fold site of Si, with 4 O at 1.52 to 1.58 Å. One O lies 0.85 Å from a 2-fold site of O, with 1 O at 1.47 Å and 1 P at 1.58 Å. Those two atoms are 1.58 Å apart.", "largest_force_eV_per_Å": 0.02, "triplet_above_the_closed_shell_at_this_structure_and_k_point_eV": 4.16, "nearest_and_most_shifted_atoms": {"columns": "atom, x, y and z (Å from the defect's middle), Bader charge (e), and initial-state shift (eV; O 1s, P 2p and Si 2p) from its own site in the perfect crystal, or for one of the defect's own atoms from its reference", "rows": ["P1 0.486 0.478 -0.401 +3.78 -0.07", "O2 -0.485 -0.478 0.401 -0.82 +3.91", "O3 -0.712 0.299 1.629 -0.77 +2.96", "O4 0.690 -0.384 -1.637 -1.56 +2.57", "O5 1.739 0.765 0.412 -1.57 +2.60", "O6 -0.151 1.806 -0.784 -1.56 +2.59", "Si7 -2.367 0.388 1.864 +3.21 +0.90", "O8 -3.116 0.844 0.520 -1.61 +0.99", "Si9 1.487 -1.783 -2.084 +3.23 +1.33", "Si10 -1.175 2.499 -1.939 +3.23 +1.38", "O11 -0.706 -3.511 0.531 -1.62 +0.57", "Si12 2.739 0.252 1.676 +3.23 +1.40", "O13 -2.689 -2.348 -0.738 -1.61 +0.57", "O14 -2.903 -1.044 2.322 -1.61 +0.83", "O15 2.124 -1.090 2.284 -1.61 +0.99", "O16 2.863 1.302 -2.567 -1.62 +0.78"]}, "references": {"P_Si(+1)": "One P lies on a 4-fold site of Si, with 4 O at 1.53 Å."}, "primitive_cell_Å": ["4.9192 0.0000 0.0000", "-2.4596 4.2602 0.0000", "0.0000 0.0000 5.4160"], "supercell_matrix": [[-2, 1, 0], [-2, -3, 0], [2, 1, 2]], "nearest_image_Å": 13}, "run_times": ["r²SCAN relaxation in VASP, with core levels and a triplet's single point (145 atoms): 1,397 s on 16 vCPUs (AMD EPYC).", "r²SCAN relaxation of the perfect cell in VASP, with core levels and Bader charges (144 atoms): 271 s on 16 vCPUs (Intel Xeon).", "r²SCAN relaxation in VASP, with core levels, a triplet's single point and Bader charges (144 atoms): 1,030 s on 16 vCPUs (AMD EPYC).", "r²SCAN single point in VASP, and its Bader charges in critic2, 3 runs (144 to 145 atoms): 188 to 196 s each on 16 vCPUs (AMD EPYC, Intel Xeon).", "r²SCAN single points without a core hole and with each, in VASP, from a semilocal warm-up, 4 runs (144 to 145 atoms): 248 to 870 s each on 16 vCPUs (AMD EPYC, Intel Xeon).", "HSE06 single point without a core hole, in VASP, from a semilocal warm-up, 3 runs (144 to 145 atoms): 470 to 792 s each on 16 vCPUs (AMD EPYC).", "HSE06 single point with a core hole, in VASP, from a semilocal warm-up, 6 runs (144 to 145 atoms): 685 to 1,044 s each on 16 vCPUs (AMD EPYC, Intel Xeon).", "PBEsol single points without a core hole and with each, in VASP, from a semilocal warm-up, 4 runs (144 to 145 atoms): 152 to 263 s each on 16 vCPUs (AMD EPYC, Intel Xeon).", "PBEsol single point without a core hole, in VASP, from a semilocal warm-up (144 atoms): 74 s on 16 vCPUs (Intel Xeon)."]}